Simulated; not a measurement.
{"formula": "SrYF5", "space_group": "C2/c", "property": "point defect", "of": {"defect": "Sr vacancy"}, "method": {"name": "r²SCAN supercell at one k-point, searched from several starting structures in PBEsol, corrected for its size, and set against HSE06's band edges", "program": "VASP 6.6.1, with our DFT code for the band edges and the permittivity, and pydefect 0.10.1 for the correction"}, "notes": ["Charges from +2 to −2 were calculated, in a supercell of 56 atoms whose images lie 9.8 Å apart. There, at one mean-value k-point, away from Γ, VASP relaxed 36 defect structures with PBEsol, and then, with r²SCAN, the best at each charge that the defect held. A relaxation stops, often at its first step in the second functional, once it is predicted to gain under 4 meV more in the first or 8 meV in the second, and that gain is counted. One that runs out of steps may have up to 50 meV left. The size correction (after Kumagai and Oba) uses a static permittivity of 8 to 32 by axis.", "The remaining notes are on the crystal's structure and ground state.", "The gap of a halide in r²SCAN is typically 25 to 35% too narrow, by our tests."], "caution": "Some of these results are doubtful; see the notes after them.", "structure": {"cell": {"a": 4.289, "b": 15.66, "c": 5.673, "beta": 93.2}, "sites": [["Sr", "4e", 0, 0.1766, 0.25], ["Y", "4e", 0, 0.4239, 0.25], ["F", "4e", 0, 0.8757, 0.25], ["F", "8f", 0.0081, 0.3106, 0.0007], ["F", "8f", 0.2354, 0.4617, 0.6028]], "relaxed_in": "r²SCAN", "starting_structure": "a calculated one, made by putting other elements into a structure from the Materials Project or the Crystallography Open Database and relaxing it with the learned potential PET-OMat"}, "values": {"stable_charges": null, "transition_levels": null, "formation_energy_with_fermi_level_at_valence_band_top_eV": null, "formation_energy_with_fermi_level_in_mid_gap_eV": null}, "ground_state": {"method": "r²SCAN", "program": "our DFT code", "energy_above_hull_meV_per_atom": 16, "magnetic_order": "none"}, "notes_on_the_results": {"notes": ["The band edges are HSE06's, by our DFT code, 9.5 eV apart. Aligned by the mean electrostatic potential, HSE06's valence-band top lies 1.06 eV below r²SCAN's, and its conduction-band bottom 0.38 eV above r²SCAN's, whose gap is 8.04 eV with the supercell's settings. Unless it is said below, a deep level stays put while those edges move, so its depth changes by that edge's shift.", "The defect's levels aren't settled, since at a charge of 0 a run didn't finish or didn't settle.", "The study goes on without counting those runs of the defect, so none of the numbers below is settled. As the Fermi level rises through the gap, the defect's charge goes from 0 to −1, then −2. (0/−1) isn't settled: at a charge of 0, a state that holds its hole may be missing. (−1/−2) lies 2.72 eV above the valence-band top and 6.76 eV below the conduction-band bottom: its hole traps itself on a pair of F that were 2.58 Å apart. That comes from the closed shell's own orbital, counted from the band edge, which avoids the self-interaction that spreads such a carrier. This level moves with that edge, so HSE06's shift is no part of its depth. It isn't known whether the defect can turn positive.", "At a charge of −2, its 10 nearest F (at first 2.53 to 2.95 Å away) move about 0.2 Å outwards. At a charge of −1 the defect has the trapped hole. It is shared by two F, which close from 2.58 to 1.98 Å and hold 63% and 34% of its orbital.", "Formation energy, not settled: −2.35 eV with the Fermi level in mid-gap (4.22 eV or less at the valence-band top and −11.84 eV at the conduction-band bottom), under the conditions of growth that favour the defect most, with a chemical potential, counted from the element at 0 K, of −10.69 eV for Sr, in equilibrium with F₂ gas at 1000 K and 1 bar, solid YF₃ from the Materials Project and solid Sr₄Y₃F₁₇ (structure by analogy). Under the conditions that favour it least, it costs 9.78 eV more. Where the energy is below zero, the defect would form until it had moved the Fermi level. These energies put the crystal 16 meV per atom above its competing phases of other formulas, which is within the functional's error, so it is taken as level with them, which narrows the chemical potentials' range or fixes them.", "At a charge of −1 the defect can capture an electron from the conduction-band bottom, which frees 6.76 eV. Its luminescence isn't settled, since its levels aren't, so these numbers are only for information. The atoms then move, by 5.7 amu^½ Å in mass-weighted distance, and give 2.99 eV to phonons, so the emission peaks at 3.77 eV. Of that relaxation, 0.75 eV is the correction for the cell's size, mostly for the ions' polarisation beyond it. The motion and its forces are only those within the cell. By the forces that set off that motion, the phonons' mean energy is 46 meV, and so the Huang–Rhys factor is 65. That makes the band 0.87 eV wide at half its height in the cold, and 1.04 eV at 300 K. The two states' parabolas cross 1.2 eV up, which is the classical barrier to capture without light. Any error in HSE06's gap passes into these energies.", "At a charge of +2 and 0 at least one starting structure didn't settle, or rearranged the whole cell, and is left out. At a charge of 0 or above, the vacancy's holes can bond the anions around it in many ways. So further starting structures brought those anions together, or moved one towards the empty site. The most promising new structures, if any, were also relaxed in r²SCAN, and count where it finds them clearly lower. A still lower one isn't ruled out.", "These further numbers aren't settled. By r²SCAN's own states, at +2, +1, 0 and −2, without the trapped one, (0/−2) lies 1.29 eV above the valence-band top."], "on_the_method": {"known_error": "This sort of defect wasn't checked systematically, but donors' levels deeper than 0.1 eV were 0.4 eV from measured ones on average, and anion vacancies' 0.6 eV; formation energies were 0.5 eV off for Schottky and Frenkel pairs, nearly all in halides, and a like calculation of neutral oxygen vacancies was 0.8 eV off."}}, "run_times": {"this_property": ["Our DFT code, r²SCAN single point (14 atoms, 48 k-points): 7 s on 4 vCPUs (AMD EPYC).", "Our DFT code, HSE06 single point with band energies (14 atoms, 36 k-points, bands at 3 k-points): 39 s on 16 vCPUs (AMD EPYC).", "Our DFT code, r²SCAN single point with band energies (14 atoms, 108 k-points, bands at 4 k-points): 11 s on 4 vCPUs (AMD EPYC).", "Our DFT code, r²SCAN DFPT Γ-point phonons, permittivity and Born charges with their ground state (14 atoms, 48 k-points, further k-points of its own for the field's response): 29 s on 16 vCPUs (AMD EPYC).", "pydefect, finite-size charge corrections, 30 runs: 2 to 6 s each on 4 vCPUs, summing to 68 s.", "Its runs, timed or not, include those on the perfect crystal, and any on an element, but not those behind its hull of competing phases."]}}